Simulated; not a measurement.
{"formula": "Ca2CoO4", "space_group": "Immm", "property": "optical response and colour of a metal", "method": {"name": "r²SCAN+U (U = 2.3 eV on Co)", "program": "dft", "known_error": "In our tests on 21 metals, its reflectance near 633 nm missed the measured one by 4 percentage points in the median, but by 19 to 28 in copper, TiN and AuAl₂, and in an earlier test by 38 in VN."}, "notes": ["The spectrum is that of independent particles, without local fields or spin–orbit coupling. The free electrons' damping isn't calculated, but taken as 0.1 eV. The transitions between bands are smeared by 0.1 eV, and their lifetimes, which would smooth peaks and dips, are left out.", "A reflectance is a flat surface's at normal incidence, and the colour is that of its mirror reflection in daylight. They and ε are means over polarisations. The film is free-standing and has that mean ε, and the sunlight is AM1.5G. The sphere is far smaller than the wavelength, and a value for a range is a mean over photon energy.", "The lowest plasmon is taken as the first energy at which ε₁ rises through zero with an ε₂ under 2, or under 5 if that zero is sharp. The strongest peak of energy loss can lie far higher.", "The remaining notes are on the crystal's structure and ground state.", "r²SCAN+U can choose the wrong magnetic order, or give one to a crystal that really has none.", "With a U, an order of the d orbitals can distort a crystal far more than it really does."], "caution": "Some of these results are doubtful; see the notes after them.", "structure": {"cell": {"a": 3.671, "b": 3.715, "c": 11.67}, "sites": [["Ca", "4i", 0, 0, 0.3574], ["Co", "2a", 0, 0, 0], ["O", "2b", 0, 0.5, 0.5], ["O", "2d", 0.5, 0, 0.5], ["O", "4i", 0, 0, 0.1622]], "relaxed_in": "r²SCAN+U (U = 2.3 eV on Co)", "starting_structure": "a calculated one from the Alexandria database"}, "values": {"unscreened_plasma_energy_of_free_electrons_eV": 1.95, "least_unscreened_plasma_energy_over_polarisations_eV": 0.38, "polarisation_of_plasmon_and_onset": "along b", "lowest_plasmon_eV": 1.66, "interband_onset_eV": null, "width_of_clear_window_above_plasmon_eV": 0.0, "reflectance_percent": {"450 nm": 22, "550 nm": 25, "633 nm": 26, "650 nm": 25}, "permittivity_at_633_nm": {"ε1": 3.8, "ε2": 5.6}, "interband_ε2": {"0.5 eV": 4.5, "0.75 eV": 3.1, "1 eV": 3.2, "1.25 eV": 5.0, "1.5 eV": 5.7, "2 eV": 5.5, "3 eV": 3.6, "5 eV": 3.1}, "colour_CIELAB": {"L*": 57, "a*": -1, "b*": 6, "C*": 6}, "sunlight_absorbed_by_an_opaque_piece_percent": 69, "daylight_through_a_10_nm_film_percent": 63, "width_of_hyperbolic_range_eV": 0.99, "absorption_of_a_small_sphere_in_water_um2_per_um3": {"400 to 700 nm": 19, "700 to 1350 nm": 12}, "mean_interband_ε2_from_800_to_2500_nm": 4.2}, "ground_state": {"method": "r²SCAN+U", "program": "dft", "energy_above_hull_meV_per_atom": 76, "magnetic_order": "antiferromagnetic", "kind_of_order_is_decided_in_this_method": false}, "notes_on_the_results": {"notes": ["The free electrons' plasma energy is 1.95 eV (0.6 along a, 3.3 along b and 0.4 along c). The plasmon is given for light polarised along b, where the crystal conducts best. With the transitions between bands, the lowest plasmon lies at 1.66 eV, where that polarisation's ε₁ rises through zero and ε₂, with the free electrons' part, is 1.7. By axis, the lowest plasmons are: none under 8 eV (a zero at 0.10 eV is too damped) along a, 1.66 eV along b and 5.87 eV (a zero at 5.10 eV is too damped) along c.", "Up to 8 eV, the mean ε₂ of the transitions between bands has local peaks of 6.0 at 1.4 eV, 3.8 at 4.8 eV and 2.8 at 5.6 eV. For light polarised along b, the ε₂ of the transitions between bands is already over 1 at 0.3 eV, the lowest energy that is looked at, so no onset is given. But it falls under 1 higher up. Counting only energies below 5 eV, it stays there longest from 4.66 eV, and that stretch ends at 5.72 eV. It is over 1 at the plasmon, so no clear window, in which it would stay under 1, opens there.", "At 633 nm, by axis, ε is 0.87 + 11i along a, 1.9 + 1.6i along b and 8.6 + 4.7i along c. Depending on the polarisation, it reflects 42% along a, 8% along b and 28% along c, a contrast of 33 points by the unrounded values.", "Between 0.5 and 5 eV, a small sphere of it in water absorbs with its most prominent peak at 3.32 eV, where its cross-section for each volume is 26 μm² per μm³ and ε is 1.1 + 3.1i for the polarisation that absorbs most. By 5 eV that cross-section has risen further, to 43. The sphere's plasmon needs ε₁ near −3.5 and a small ε₂.", "From 0.3 eV, the lowest energy that is looked at, to 1.29 eV the crystal is hyperbolic: ε₁ is negative for one polarisation and positive for another, and in both larger in size than ε₂. The loss matters least at 0.52 eV, where ε is 9.5 + 5.0i along a, −36 + 14i along b and 7.0 + 1.5i along c. Its upper end is set by the negative ε₁, and just beyond it ε is −3.0 + 3.0i along b.", "These are the figures of the magnetic order that is given, and can change much with that order. The plasma energy and colour can be far off if the moments are false. Its free electrons move almost only along one direction. Such a metal often opens a gap by a Peierls distortion, which needs a larger cell or less symmetry than the relaxation allows.", "The remaining notes are on the crystal's structure and ground state.", "The crystal's structure is within 0.1 Å of space group I4/mmm.", "The crystal's relaxation began in space group I4/mmm with 7 atoms in the primitive cell, and didn't keep that symmetry.", "Another structure of this formula, one built by analogy with a form of Ca₂MnO₄, in space group I4_1/acd, lies 26 meV per atom below the crystal.", "The magnetic order is undecided, since the lowest states are too close to rank with confidence.", "The crystal comes out as a metal with its U, which suits insulators: a U favours moments, and an order of charges or orbitals that would open a gap can be missed."]}, "run_times": {"this_property": ["r²SCAN+U single point with independent-particle optics (14 atoms, 546 k-points, 273-point k-mesh for the optics, 145 bands, k·p interpolation between the k-points, spin-polarised): 3.5 min on 16 vCPUs (AMD EPYC)."]}}